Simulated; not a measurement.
{"formula": "Rb4MnSbCl12", "space_group": "P4/mmm", "property": "refractive index and optical absorption", "method": {"name": "r²SCAN+U+rVV10 by independent particles, moved to HSE06's gap, without excitons, local fields, phonons or spin–orbit coupling", "program": "dft", "known_error": "We have no test on magnets, and in our tests on 54 other crystals with direct gaps over 1.2 eV, it missed the refractive index measured below the gap by 3% on average."}, "notes": ["HSE06 can hold up moments and open a false gap in a compound that is really a metal, as many with one d electron or a mixed valence are.", "The onsets share the error of HSE06's gap. In our tests on 44 magnetic insulators of 3d metals, HSE06 missed the measured gap, mostly an edge of absorption, by 0.7 eV on average, and was usually too wide.", "The remaining notes are on the crystal's structure and ground state.", "In our tests on five chlorides and bromides, the gap in r²SCAN with a U was up to 1.5 eV too narrow.", "r²SCAN+U+rVV10 can choose the wrong magnetic order, or give one to a crystal that really has none."], "caution": "Some of these results are doubtful; see the notes after them.", "values": {"refractive_index_at_long_wavelengths": 1.88, "electronic_permittivity": 3.55, "refractive_index_at_589_nm": 1.95, "refractive_index_at_589_nm_by_polarisation": {"across c": 1.94, "along c": 1.96}, "birefringence_at_long_wavelengths": 0.089, "birefringence_at_589_nm": 0.021, "abbe_number": null, "onset_of_direct_absorption_at_1_per_μm_eV": 1.17, "onset_above_band_gap_eV": 0.16, "onset_of_direct_absorption_at_10_per_μm_eV": 2.46, "direct_absorption_at_589_nm_per_μm": 0.16, "efficiency_of_an_ideal_solar_cell_0.5_μm_thick_by_direct_absorption_percent": 17.2}, "structure": {"cell": {"a": 7.124, "c": 9.708}, "sites": [["Rb", "4i", 0, 0.5, 0.2206], ["Mn", "1a", 0, 0, 0], ["Sb", "1d", 0.5, 0.5, 0.5], ["Cl", "2g", 0, 0, 0.2369], ["Cl", "2h", 0.5, 0.5, 0.2553], ["Cl", "4j", 0.2433, 0.2433, 0], ["Cl", "4k", 0.2613, 0.2613, 0.5]], "relaxed_in": "r²SCAN+U+rVV10 (U = 1.7 eV on Mn)", "starting_structure": "a guess, made by putting other elements into another crystal's structure, and relaxing or resizing it with learned potentials"}, "ground_state": {"method": "r²SCAN+U+rVV10", "program": "dft", "energy_above_hull_meV_per_atom": 0, "magnetic_order": "antiferromagnetic"}, "notes_on_the_results": {"notes": ["Every transition is moved up by 0.80 eV, which makes the least direct gap 1.09 eV, as in HSE06. The band gap in HSE06 is 1.01 eV, and without phonons nothing is absorbed between the two. The calculated cell, of 36 atoms, is nearly 8 copies of a smaller one, whose bands it folds together, so the least direct gap here may be an indirect gap of that smaller cell.", "The transition across r²SCAN+U+rVV10's least direct gap is forbidden or nearly so: its Kane energy 2|p|²/m is under 0.01 eV. No transition at that point up to 3.0 eV higher has a mean Kane energy of 1 eV.", "Some polarisation reaches 1 per μm at 1.15 eV, and at 1.24 eV all of them do, a spread of 0.09 eV. By axis, it is first reached at 1.15 eV across c and 1.24 eV along c.", "Up to 8 eV, the mean ε₂, smoothed by 0.1 eV, has 6 peaks, of which the lowest in energy and the most prominent are 1.1 at 1.3 eV, 1.5 at 2.8 eV, 1.7 at 4.4 eV and 3.9 at 7.4 eV.", "Light of 589 nm lies above the direct gap, so the index there is the real part of a complex one, which we haven't tested and which can change fast with the wavelength. The mean index rises by 0.0138 from 656 to 486 nm, for an Abbe number of 68.6, which doesn't count, since the crystal absorbs at or near those wavelengths.", "Sunlight (AM1.5G) offers 47.9 mA/cm² above the band gap of 1.01 eV, of which a film 500 nm thick on a mirror, with no reflection at its front, absorbs 26.7 by direct transitions. With only the radiative loss of a perfect absorber with that gap, a film's efficiency would be 17.2%. That is as uncertain as the absorption near the edge.", "The shift exceeds the gap that it corrects, so the strength of the absorption near the edge is uncertain. Where that absorption is strong, the index is uncertain too, even at long wavelengths. In a magnet one shift for all transitions is crude, and those within an ion's own shell, which colour many such crystals, are missing. If p, d or f levels of Sb form a band edge, spin–orbit coupling mixes them, which can brighten a weak or forbidden transition, though not one that parity forbids, and can shrink the spread between polarisations.", "The remaining notes are on the crystal's structure and ground state.", "The ground state's band edges weren't searched for again with spin–orbit coupling, so its gap with that may be too wide."]}, "run_times": {"this_property": ["HSE06 single point with band energies (36 atoms, 8 k-points, bands at 2 k-points, spin-polarised): 75 s on 32 vCPUs (Intel Xeon).", "r²SCAN+U+rVV10 single point with independent-particle optics (36 atoms, 250 k-points, 335 bands, k·p interpolation between the k-points, spin-polarised): 11 min on 16 vCPUs (Intel Xeon).", "r²SCAN+U+rVV10 single point with independent-particle optics (36 atoms, 250 k-points, 1 k-point for the optics, 56 empty bands, spin-polarised): 3.4 min on 16 vCPUs (Intel Xeon).", "Together these used 4.5 vCPU-hours."]}}